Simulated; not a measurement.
{"formula": "Li2PbPuCl8", "space_group": "P-1", "property": "relaxed structure and formation energy", "method": {"name": "r²SCAN+U (U = 1 eV on Pu)", "program": "dft", "known_error": "On 18 oxides and halides of Np and Pu in our tests, each left out of the fit of its elements' energies, it missed measured formation enthalpies by 0.04 eV per atom on average, but, partly against estimated enthalpies, it put some halides 0.05 to 0.27 too low."}, "notes": ["A learned potential took the relaxation's first steps, and DFT finished it. No distortion of lower symmetry was looked for, except any that an order of spins or orbitals brings, so the crystal may be unstable against one.", "The values with spin–orbit coupling rest on a further run, with no atom moved and the spins started along c. All the others leave it out. Without spin–orbit coupling, the formation energy of a compound of Pb or Bi is probably too low.", "The hull is built from a list of measured and predicted phases of these elements, in the same method. Most of those were relaxed by a learned potential and then loosely by DFT, which in a few left the potential's cell as it was.", "The energies of the metals with a U, and of O₂, F₂ and Cl₂, each have a shift that is fitted to measured formation enthalpies.", "The density takes Pu's mass number as 244.", "A label such as Cl1 counts that element's sites, in the structure's order.", "The formation energy is relative to bcc Li, fcc Pb, Pu's fitted energy and Cl₂'s fitted energy.", "Our list of phases has no other structure of this formula, so none was compared.", "The moments on plutonium are the spins alone, without the orbital moment, which opposes the spin and is usually as large or larger. The real moments on plutonium, and their order, may be quite different, or they may vanish.", "Plutonium has no stable isotope, so this crystal is radioactive.", "The formation energy isn't corrected for spin–orbit coupling.", "In our tests on NpO₂ and PuO₂, the gap in r²SCAN+U was 0.9 to 1.4 eV too narrow (against the measured gaps in McCleskey et al., J. Appl. Phys. 113, 013515, 2013).", "r²SCAN+U can choose the wrong magnetic order, or give one to a crystal that really has none."], "caution": "Some of these results are doubtful; see the notes after them.", "structure": {"cell": {"a": 6.415, "b": 6.656, "c": 8.59, "alpha": 72.09, "beta": 89.29, "gamma": 79.52}, "sites": [["Li", "2i", 0.4586, 0.36, 0.1735], ["Pb", "1a", 0, 0, 0], ["Pu", "1b", 0, 0, 0.5], ["Cl", "2i", 0.1211, 0.2223, 0.672], ["Cl", "2i", 0.1103, 0.2469, 0.2129], ["Cl", "2i", 0.3681, 0.7536, 0.5625], ["Cl", "2i", 0.4074, 0.7329, 0.0545]], "relaxed_in": "r²SCAN+U (U = 1 eV on Pu)", "before_relaxation": {"source": "a calculated one from the Alexandria database", "space_group": "P-1", "cell": {"a": 6.587, "b": 6.919, "c": 8.559, "alpha": 72.07, "beta": 89.76, "gamma": 79.26}, "sites": [["Li", "2i", 0.4612, 0.3587, 0.1756], ["Pb", "1a", 0, 0, 0], ["Pu", "1b", 0, 0, 0.5], ["Cl", "2i", 0.1231, 0.2132, 0.6704], ["Cl", "2i", 0.1311, 0.2252, 0.2186], ["Cl", "2i", 0.3524, 0.75, 0.561], ["Cl", "2i", 0.391, 0.7233, 0.0532]]}}, "values": {"formation_energy_eV_per_atom": -1.847, "energy_above_hull_meV_per_atom": 30, "band_gap_eV": 1.07, "gap_is_direct": false, "least_direct_gap_eV": 1.08, "density_g_per_cm3": 3.63, "volume_Å3_per_atom": 28.57, "magnetic_order": "ferromagnetic", "kind_of_order_is_decided_in_this_method": false, "net_moment_μB_per_formula_unit": 4.0, "band_gap_with_spin_orbit_eV": 1.2, "dimensions_of_bonding": 3, "is_polar": false, "nearest_neighbours_Å": {"Li–Cl": 2.34, "Pu–Cl": 2.58, "Pb–Cl": 2.84}, "neighbours": {"Li": "4 Cl (2 at 2.34, 1 at 2.38 and 1 at 2.47 Å) [LiCl₄ tetrahedron, angles 97 to 126°]", "Pb": "6 Cl (2 at 2.84, 2 at 2.92 and 2 at 2.97 Å) [PbCl₆ octahedron, angles 74 to 106°]", "Pu": "6 Cl (2 at 2.58, 2 at 2.60 and 2 at 2.68 Å) [PuCl₆ octahedron, angles 85 to 95°]", "Cl1": "1 Pu at 2.60 Å and 1 Pb at 2.92 Å", "Cl2": "1 Li at 2.47 Å, 1 Pu at 2.68 Å and 1 Pb at 2.97 Å", "Cl3": "1 Li at 2.38 Å and 1 Pu at 2.58 Å", "Cl4": "2 Li at 2.34 Å (83° apart) and 1 Pb at 2.84 Å"}, "shortest_distances_of_other_pairs_Å": {"Li–Li": 3.09}, "lowest_mixture_of_other_formulas": [{"formula": "Li2PuCl6", "space_group": "P4_2/mnm", "share_of_atoms": 0.75, "formation_energy_eV_per_atom": -2.042, "structure_is_from": "Alexandria"}, {"formula": "PbCl2", "space_group": "Pnma", "share_of_atoms": 0.25, "formation_energy_eV_per_atom": -1.383, "structure_is_from": "the Materials Project"}], "energy_above_that_mixture_meV_per_atom": 30}, "notes_on_the_results": {"notes": ["The lowest orders that were compared lie within 1 meV per magnetic atom of each other, so in this method the crystal would order only below about 10 K, if at all, unless other pairs of spins couple more strongly.", "Through its 4 Cl, Li shares an edge with 1 Li, and corners with 3 Pb and 2 Pu. Through its 6 Cl, Pb shares edges with 2 Pu, and corners with 6 Li. Through its 6 Cl, Pu shares edges with 2 Pb, and corners with 4 Li.", "The magnetic order is undecided, since the lowest states are too close to rank with confidence.", "The gap depends on the order: in r²SCAN+U and on the same k-points, another state, with opposed spins and no net moment, has a gap that is 0.07 eV wider.", "Occupations of the f shells' natural orbitals, out of 1 for each spin, with U = 1 eV on Pu: Pu, majority 0.99 × 4, 0.22, 0.18, 0.07 and minority 0.13, 0.12, 0.08, 0.04, 0.03 × 2, 0.00. These 5f orbitals are found without spin–orbit coupling, which would mix them, so the real states are combinations of them.", "The electrons with a U may settle in several states, and this is the lowest that a search found in this cell.", "The band gap is indirect, from a point near k = (−0.1, 0.25, 0.5) to the zone-boundary point k = (0, 0.5, 0). Both edges of the gap belong to the majority spin. The least direct gap within one spin lies at a point near k = (−0.12, 0.2, 0.5). Here k is in the reciprocal axes of the conventional cell.", "Spin–orbit coupling changes the gap by at most a third, and on average narrows the direct gaps by under a third of the least one, so the bands are taken not to be inverted by it."]}, "run_times": {"relaxation_and_ground_state": ["The learned potential PET-OMat, first guess at the structure, which DFT may not use (12 atoms): 6 s on 4 vCPUs (AMD EPYC).", "r²SCAN+U single point, 12 runs (spin-polarised): from 18 s (24 atoms, 12 k-points, light settings) to 74 s (12 atoms, 120 k-points) on 16 vCPUs (Intel Xeon), summing to 8.0 min.", "r²SCAN+U single point, 9 runs (12 atoms, spin-polarised, light settings): from 30 s (18 k-points) to 52 s (24 k-points) on 4 vCPUs (Intel Xeon), summing to 6.0 min.", "r²SCAN+U search for the lowest filling of the orbitals, 2 runs (12 atoms, 12 k-points, spin-polarised, light settings): 29 to 97 s each on 4 vCPUs (Intel Xeon).", "r²SCAN+U relaxation (12 atoms, 36 k-points, spin-polarised, 9 steps): 1.9 min on 16 vCPUs (Intel Xeon).", "r²SCAN+U single point with band energies, 3 runs (12 atoms, spin-polarised): from 13 s (18 k-points, bands at 16 k-points) to 91 s (120 k-points, bands at 142 k-points) on 16 vCPUs (Intel Xeon), summing to 2.6 min.", "r²SCAN+U+SOC single point with band energies, 2 runs (12 atoms, 18 k-points): 75 s (bands at 16 k-points) and 6.6 min (with a search for the band edges over many further k-points) on 16 vCPUs (Intel Xeon).", "Together these used 6.0 vCPU-hours."]}}